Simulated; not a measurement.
{"formula": "Mg3Ni5O8", "space_group": "R-3m", "property": "band gap and magnetic moments under pressure", "method": {"name": "r²SCAN+U (U = 2.4 eV on Ni), from cells of slightly less and more volume with the shape and atoms relaxed, at 0 K", "program": "dft", "known_error": "In our tests of r²SCAN on nine mostly stiff crystals without moments, the gap's dE/d ln V was on average 1.0 eV from the measured one and its dE/dP 7 meV per GPa, though a soft crystal's error per GPa can be many times that, and those tests say nothing of a magnet's slopes."}, "notes": ["The remaining notes are on the crystal's structure and ground state.", "In our tests on oxides of divalent Mn or Ni, the gap in r²SCAN with a U was mostly too narrow, by up to 1.8 eV.", "r²SCAN+U can choose the wrong magnetic order, or give one to a crystal that really has none."], "caution": "Some of these results are doubtful; see the notes after them.", "values": {"gap_slope_with_pressure_meV_per_GPa": 4.0, "gap_slope_with_log_volume_eV": -0.77, "least_direct_gap_slope_with_log_volume_eV": null, "log_moment_slope_with_log_volume": 0.05, "hydrostatic_bulk_modulus_GPa": 191}, "structure": {"cell": {"a": 5.945, "c": 14.472}, "sites": [["Mg", "9d", 0.5, 0, 0.5], ["Ni", "3a", 0, 0, 0], ["Ni", "3b", 0, 0, 0.5], ["Ni", "9e", 0.5, 0, 0], ["O", "6c", 0, 0, 0.2488], ["O", "18h", 0.1662, 0.8338, 0.0838]], "relaxed_in": "r²SCAN+U (U = 2.4 eV on Ni)", "starting_structure": "a calculated one from the Alexandria database"}, "ground_state": {"method": "r²SCAN+U", "program": "dft", "energy_above_hull_meV_per_atom": 9, "band_gap_eV": 3.45, "magnetic_order": "ferrimagnetic"}, "notes_on_the_results": {"notes": ["With 2% less and more volume (steps of 0.02 in ln V), and the shape and atoms relaxed, in the same magnetic order, the pressure changes by +3.99 and −3.67 GPa, which is a bulk modulus of 191 GPa. Each 1% of volume changes a by 0.33% and c by 0.34%.", "The r²SCAN+U gap changes by +14 meV when squeezed and by −17 meV when stretched, so dE/d ln V is −0.77 eV and dE/dP is 4.0 meV per GPa.", "The least direct gap changes by +45 meV when squeezed and by −121 meV when stretched. Those make no single slope. The squeezed side alone gives a dE/d ln V of −2.23 eV and the stretched side −6.07, and neither counts as a result.", "The integral of the spin density's size, which is 0.61 μB per atom, changes by −0.11% when squeezed and by +0.10% when stretched, so d ln m/d ln V is 0.05. The net moment doesn't change.", "A slope of under 1 eV in the volume is within the method's error, so even its sign is unsure."]}, "run_times": {"this_property": ["r²SCAN+U relaxation in a fixed cell, 5 runs (16 atoms, 7×7×7 k-mesh, spin-polarised): from 12 s (1 step) to 25 s (3 steps) on 16 vCPUs (AMD EPYC), summing to 82 s.", "r²SCAN+U single point with band energies, 3 runs (16 atoms, 7×7×7 k-mesh, bands at 37 k-points, spin-polarised): 10 to 14 s each on 16 vCPUs (AMD EPYC), summing to 36 s.", "Together these used 31 vCPU-minutes."]}}